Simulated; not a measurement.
{"formula": "Ca2Zn", "space_group": "I4/mcm", "property": "orbital make-up of the electronic states", "method": {"name": "r²SCAN, with Löwdin's projections of the states", "program": "our DFT code", "known_error": "In our tests on 61 crystals, our DFT code and VASP agreed within 0.05 eV on a centre and 1 point on a share nine times in ten, but another choice of orbitals often changes a share by 10 to 60% of itself, and typically moves a centre by 0.1 eV, or by 0.3 for an early metal's d and 0.7 for a metal's p."}, "notes": ["Our DFT code projects the states on free atoms' orbitals, made orthogonal by Löwdin's method, and our own script averages over energy, so counts and shares are approximate.", "A shell's centre is the mean energy of the middle 80% of its filled states, over all its element's atoms, and its marks are the means around their 10% and 90% points. Its count includes its share of the bonds, so a formally empty shell has one too.", "In our tests against measurement (in arXiv:1505.05245 and arXiv:2007.11150), r²SCAN put the d states of Zn and Cd 1.6 to 3.2 eV too high.", "Energies are from the Fermi level, and states are counted down to −17 eV. A shell may have gaps between its marks, so its centre is a mean and needn't be a level. Weight in a distant band can pull a mark far out, and the centre too.", "Densities of states are of both spins, and are converged to about 5%, except beside narrow peaks and in dips. Those at the Fermi level are averaged over about 0.1 eV, so beside a steep edge they take in its tail.", "The empty d shell of Ca is projected on for the shares, and not for the counts.", "The d shell of Ca is wide enough to take in part of the neighbours' states, so its weight at the Fermi level can be too high."], "caution": "Some of these results are doubtful; see the notes after them.", "structure": {"cell": {"a": 7.481, "c": 6.65}, "sites": [["Ca", "8h", 0.1762, 0.6762, 0], ["Zn", "4a", 0, 0, 0.25]], "relaxed_in": "r²SCAN", "starting_structure": "a calculated one from the Alexandria database"}, "values": {"filled_shells": {"Zn 3d": {"electrons_per_atom": 10.0, "centre_eV": -7.25, "lower_mark_eV": -7.3, "upper_mark_eV": -7.2}}, "states_at_the_fermi_level_per_eV_per_atom": 0.78, "mean_states_per_eV_per_atom_in_ranges_from_the_fermi_level": {"−1.5 to 0 eV": 0.6, "−0.3 to 0 eV": 0.74, "0 to 0.3 eV": 0.93, "0 to 1.5 eV": 1.04}, "shares_at_the_fermi_level_percent": {"Ca 3d": 55, "the rest": 44}, "states_at_the_fermi_level_per_eV_per_atom_of_its_element": {"Ca 3d": 0.65, "Zn 3d": 0.004}}, "ground_state": {"method": "r²SCAN", "program": "our DFT code", "energy_above_hull_meV_per_atom": 14, "magnetic_order": "none"}, "notes_on_the_results": {"notes": ["Within 1.5 eV of the Fermi level the density of states, per eV and atom and averaged over about 0.1 eV, is highest (1.30) at +0.90 eV. Within 1.5 eV of the Fermi level it is lowest (0.42) at −1.10 eV.", "The rest of the states lies in shells that aren't named, such as most elements' outer s, or in no orbital, as between the atoms. At the Fermi level it is so large that the named shells are a poor description. Most metals' empty p shells aren't projected on, so their neighbours' counts and shares take in part of that weight.", "The remaining notes are on the crystal's structure and ground state.", "The crystal lies 14 meV per atom above another structure of this formula, one built by analogy with a form of Ba₂Zn, in space group I4/mmm."]}, "run_times": {"this_property": ["Our DFT code, r²SCAN single point with density of states, 2 runs (6 atoms, 7×7×7 k-mesh, 13×13×13 k-mesh for the density of states): 11 s each on 16 vCPUs (AMD EPYC).", "Of these, the runs added for the analysis of the shells (methods run: r²SCAN) used 2.9 vCPU-minutes.", "Of these, the runs added for the analysis of the Fermi level (methods run: r²SCAN) used 2.9 vCPU-minutes.", "A calculation may also rest on runs that weren't added for it."]}}